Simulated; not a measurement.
{"molecule": "WCp(CO)2(NO)", "what": "How dicarbonyl(cyclopentadienyl)(nitrosyl)tungsten ionises, takes up an electron and breaks into ions, in the gas", "formula": "C7H5NO3W", "ligands": {"Cp": "cyclopentadienyl", "CO": "carbonyl", "NO": "nitrosyl"}, "about": "Each species is calculated as one molecule in vacuum, in its lowest form found. Molecules are chosen to fill series, and some have never been made.", "series": ["The ions of MCp(CO)2(NO), in the gas", "The ions of WCp(CO)ₙ(NO), in the gas", "Ions by the loss of Cp from MCp(CO)2(NO), in the gas", "Ions by the loss of Cp from WCp(CO)ₙ(NO), in the gas", "Ions by the loss of CO from MCp(CO)2(NO), in the gas", "Ions by the loss of NO from MCp(CO)2(NO), in the gas", "Ions by the loss of NO from WCp(CO)ₙ(NO), in the gas"], "method": {"program": "PySCF 2.15.1, with density fitting. Our own code converges most of its orbitals, by direct minimisation, moves the atoms, and does some of its sums in a faster order.", "structures": "Relaxed in ωB97X-D3(BJ) and def2-TZVP (def2-SVP on C and H past 12 atoms), with core potentials beyond Kr, and with diffuse s and p functions for an anion. Differences of its forces gave the harmonic vibrations. Hirshfeld's charges and spins rest on spherical, spin-restricted Hartree–Fock atoms in their ground configurations, with fractional fillings.", "search": "A neutral's shapes, conformers and spins were searched with the learned potential OrbMol-v2, and then with DFT. Each ion was relaxed in its likely spins, first in def2-SVP, from the neutral's structure, from forms that the potential proposed and, with up to 8 atoms, from stretched and bent ones. It's the lowest form that any start reached, even if its bonds changed. Other isomers weren't searched for, and may lie lower.", "energies": "Differences of single points on those structures, with all electrons and scalar relativity (X2C), in x2c-TZVPPall with diffuse s, p and d functions (on H, x2c-TZVPall with a diffuse s). Each electronic state is the lowest found in ωB97X-D3(BJ), and the other methods start from it. Open shells are unrestricted, and so is a singlet where that was found to lower it. The main method is ωB97M-V, whose VV10 term is added after convergence, and B2GP-PLYP is a double hybrid. Each species has the spin that is lowest in ωB97M-V, unless all three other functionals put another lower. PBE0, and r²SCAN more so, tend to spread a hole or an extra electron too widely, which makes such ions too stable. An anion counts only if it holds its electron, in ωB97M-V and at its own structure, since the energy of one that doesn't depends on the basis.", "shared_terms": "Every method's value includes the same spin–orbit shift, from two-component X2C with Boettger's screening, in a split-valence basis, with 30% exact and 70% non-collinear Slater exchange, whose spin part is scaled where a transition metal's spin would otherwise change. In tests that scaling itself lowered a state by up to 0.14 eV (2% of an ionisation energy), and which states had it isn't recorded. The shift can also miss much of a degenerate level's lowering, which matters most in small radicals of heavy metals. Adiabatic values and thresholds are for 0 K, with the same unscaled zero-point energies. Vertical ones have none. An affinity is positive where the anion lies below the neutral.", "neutrals_whose_search_was_refined_in_PBE0-D3(BJ)_in_dft": ["WCp(CO)2(NO)", "W(CO)2(NO)", "Cp", "WCp(CO)(NO)", "CO", "WCp(CO)2", "NO"]}, "checks_against_measurements": ["On 24 measured vertical ionisation energies of transition metals' compounds (d⁰ and d¹⁰ halides and oxides, metallocenes and two carbonyls), ωB97M-V is off by a mean of 0.22 eV (2.3%), which passes the limit of 5% that was set beforehand, as do its trends. It had no case like this one, so this counts as unchecked.", "On 23 measured adiabatic ionisation energies of transition metals' compounds (small oxides, carbonyls, Cp compounds and three monofluorides), ωB97M-V is off by a mean of 0.22 eV (2.9%), which passes the limit of 5% that was set beforehand, as do its trends. It had no case like this one, so this counts as unchecked.", "On 36 measured adiabatic electron affinities of transition metals' compounds (mostly oxides and carbonyls, with only two halides), ωB97M-V is off by a mean of 0.20 eV (9.8%), which passes the limit of 12% that was set beforehand, as do its trends. It had no case like this one, so this counts as unchecked.", "On 14 measured vertical detachment energies (two thirds of them of metal halides' closed-shell anions), ωB97M-V is off by a mean of 0.13 eV (2.7%), but that is too few to judge. It gave no value for 1 more. Its mean signed error is -2.0%, and its largest is 0.22 eV. Its differences between related molecules are 17% off, and 5 of the 5 that are clearly not zero have the right sign. The other methods' mean errors are PBE0-D3(BJ) 11.1% on 14, r²SCAN-D4 15.0% on 14, B2GP-PLYP-D3(BJ) 5.4% on 14, CCSD(T) 1.2% on 14.", "On 16 measured thresholds of dissociative ionisation (of halomethanes, three hydrides and three carbonyls), ωB97M-V is off by a mean of 0.25 eV (2.1%), which passes the limit of 3% that was set beforehand, as do its trends. It had no case like this one, so this counts as unchecked.", "Vertical affinities and the other thresholds have no check of their own."], "check_of_the_search": "120 of these molecules, of up to 25 atoms, were drawn at random and calculated again from other starts, with twice the search. Of 63 main-group ones, 59 kept their ionisation energies and adiabatic affinity within 0.05 eV (about 0.5% of an ionisation energy), and in 1 a value changed by over 0.2 eV or only one search found the ion. Of 57 with a transition metal, 54 kept their ionisation energies and adiabatic affinity within 0.05 eV (about 0.5% of an ionisation energy), and in none a value changed by over 0.2 eV or only one search found the ion.", "check_in_a_second_code": "Psi4 1.11 repeated ωB97M-V's single points for 56 small molecules drawn at random, from its own first guess and with no search for the electronic state. Of 99 adiabatic ionisation energies and affinities, 88 agree within 0.02 eV (about 0.2% of an ionisation energy, or 1% of an affinity), and 9 differ by over 0.1 eV. In 8 of those Psi4's total energies are the higher, as they would be if it stopped in a higher state. The median difference is 0.3 meV. ", "doubts": ["Some of these results are doubtful; see the notes after them."], "ionisation": {"vertical_ionisation_energy": {"eV": {"ωB97M-V": 7.68, "PBE0-D3(BJ)": 7.79, "r²SCAN-D4": 7.81, "B2GP-PLYP-D3(BJ)": 8.29}, "agreement": "They agree on its sign, and span 0.61 eV (8% of ωB97M-V's).", "of_which_eV": {"spin–orbit": -0.02}}, "adiabatic_ionisation_energy": {"eV": {"ωB97M-V": 7.45, "PBE0-D3(BJ)": 7.64, "r²SCAN-D4": 7.73, "B2GP-PLYP-D3(BJ)": 8.18}, "agreement": "They agree on its sign, and span 0.73 eV (10% of ωB97M-V's).", "of_which_eV": {"zero-point": -0.01, "spin–orbit": 0.01}}, "the_ion's_relaxation_from_the_neutral's_structure_in_ωB97M-V_eV": -0.24, "the_orbital_that_is_emptied_in_ωB97M-V": {"percent_on": {"W 5d": 58, "C 2p": 20, "O 2p": 18}, "rms_radius_Å": 1.9, "without_that_electron_it_is_a": "doublet"}}, "attachment": {"vertical_electron_affinity": {"eV": {"ωB97M-V": 0.17, "PBE0-D3(BJ)": 0.29, "r²SCAN-D4": 0.31, "B2GP-PLYP-D3(BJ)": -0.12}, "agreement": "They disagree on its sign, and span 0.43 eV (253% of ωB97M-V's).", "of_which_eV": {"spin–orbit": 0.0}}, "adiabatic_electron_affinity": {"eV": {"ωB97M-V": 0.74, "PBE0-D3(BJ)": 0.82, "r²SCAN-D4": 0.86, "B2GP-PLYP-D3(BJ)": 0.31}, "agreement": "They agree on its sign, and span 0.55 eV (74% of ωB97M-V's).", "of_which_eV": {"zero-point": 0.08, "spin–orbit": 0.0}}, "anion's_vertical_detachment_energy": {"eV": {"ωB97M-V": 1.46, "PBE0-D3(BJ)": 1.49, "r²SCAN-D4": 1.39, "B2GP-PLYP-D3(BJ)": 0.97}, "agreement": "They agree on its sign, and span 0.52 eV (36% of ωB97M-V's).", "of_which_eV": {"spin–orbit": 0.0}}, "the_ion's_relaxation_from_the_neutral's_structure_in_ωB97M-V_eV": -0.5, "the_extra_electron's_orbital_in_the_relaxed_anion_in_ωB97M-V": {"percent_on": {"N 2p": 36, "O 2p": 30, "C 2p": 17, "W 5d": 12, "beyond the free atoms' filled and partly filled shells": 4}, "rms_radius_Å": 2.1, "without_that_electron_it_is_a": "singlet"}}, "breaking": {"a_threshold_is": "The least energy that an electron has to bring, for two parts at rest in their lowest forms. An ion can appear later than that, since no barrier or rate of breaking is calculated, and attachment happens only at the molecule's resonances, which aren't calculated either. A negative threshold means that the step gives out energy. To break a bond into neutrals or an ion pair, an electron usually has to excite the molecule first, which can take several eV more than the energy given. Only the breaks that are listed were calculated, and another, such as one within a ligand or the loss of H2 or HX, may need less.", "breaks": [{"parts": [{"species": "W(CO)2(NO)", "name": "dicarbonyl(nitrosyl)tungsten", "spins": {"W(CO)2(NO)": "doublet", "W(CO)2(NO)⁺": "singlet", "W(CO)2(NO)⁻": "singlet"}, "in_ωB97M-V_eV": {"adiabatic ionisation energy": 6.78, "adiabatic electron affinity": 1.83}}, {"species": "Cp", "name": "cyclopentadienyl radical", "spins": {"Cp": "doublet", "Cp⁺": "triplet", "Cp⁻": "singlet"}, "in_ωB97M-V_eV": {"adiabatic ionisation energy": 8.32, "adiabatic electron affinity": 1.78}}], "thresholds": [{"bond dissociation energy at 0 K": "WCp(CO)2(NO) → W(CO)2(NO) + Cp", "eV": {"ωB97M-V": 5.85, "PBE0-D3(BJ)": 5.62, "r²SCAN-D4": 5.47, "B2GP-PLYP-D3(BJ)": 6.21}, "agreement": "They agree on its sign, and span 0.74 eV (13% of ωB97M-V's).", "of_which_eV": {"zero-point": -0.23, "spin–orbit": -0.08}}, {"dissociative ionisation": "e⁻ + WCp(CO)2(NO) → W(CO)2(NO)⁺ + Cp + 2 e⁻", "eV": {"ωB97M-V": 12.63, "PBE0-D3(BJ)": 12.6, "r²SCAN-D4": 12.55, "B2GP-PLYP-D3(BJ)": 12.86}, "agreement": "They agree on its sign, and span 0.31 eV (2% of ωB97M-V's).", "of_which_eV": {"zero-point": -0.18, "spin–orbit": -0.01}, "dissociation_energy_of_WCp(CO)2(NO)⁺_into_these_in_ωB97M-V_eV": 5.18}, {"dissociative ionisation": "e⁻ + WCp(CO)2(NO) → W(CO)2(NO) + Cp⁺ + 2 e⁻", "eV": {"ωB97M-V": 14.16, "PBE0-D3(BJ)": 13.86, "r²SCAN-D4": 13.67, "B2GP-PLYP-D3(BJ)": 14.39}, "agreement": "They agree on its sign, and span 0.72 eV (5% of ωB97M-V's).", "of_which_eV": {"zero-point": -0.15, "spin–orbit": -0.08}, "dissociation_energy_of_WCp(CO)2(NO)⁺_into_these_in_ωB97M-V_eV": 6.72}, {"dissociative attachment": "e⁻ + WCp(CO)2(NO) → W(CO)2(NO)⁻ + Cp", "eV": {"ωB97M-V": 4.01, "PBE0-D3(BJ)": 3.73, "r²SCAN-D4": 3.52, "B2GP-PLYP-D3(BJ)": 4.59}, "agreement": "They agree on its sign, and span 1.07 eV (27% of ωB97M-V's).", "of_which_eV": {"zero-point": -0.26, "spin–orbit": -0.06}, "dissociation_energy_of_WCp(CO)2(NO)⁻_into_these_in_ωB97M-V_eV": 4.75}, {"dissociative attachment": "e⁻ + WCp(CO)2(NO) → W(CO)2(NO) + Cp⁻", "eV": {"ωB97M-V": 4.06, "PBE0-D3(BJ)": 3.89, "r²SCAN-D4": 3.78, "B2GP-PLYP-D3(BJ)": 4.37}, "agreement": "They agree on its sign, and span 0.59 eV (15% of ωB97M-V's).", "of_which_eV": {"zero-point": -0.23, "spin–orbit": -0.08}, "dissociation_energy_of_WCp(CO)2(NO)⁻_into_these_in_ωB97M-V_eV": 4.8}, {"ion pair": "e⁻ + WCp(CO)2(NO) → W(CO)2(NO)⁺ + Cp⁻ + e⁻", "eV": {"ωB97M-V": 10.84, "PBE0-D3(BJ)": 10.87, "r²SCAN-D4": 10.87, "B2GP-PLYP-D3(BJ)": 11.02}, "agreement": "They agree on its sign, and span 0.18 eV (2% of ωB97M-V's).", "of_which_eV": {"zero-point": -0.18, "spin–orbit": -0.01}}]}, {"parts": [{"species": "WCp(CO)(NO)", "name": "carbonyl(cyclopentadienyl)(nitrosyl)tungsten", "spins": {"WCp(CO)(NO)": "singlet", "WCp(CO)(NO)⁺": "doublet", "WCp(CO)(NO)⁻": "doublet"}, "in_ωB97M-V_eV": {"adiabatic ionisation energy": 6.97, "adiabatic electron affinity": 1.63}}, {"species": "CO", "name": "carbon monoxide", "spins": {"CO": "singlet", "CO⁺": "doublet"}, "in_ωB97M-V_eV": {"adiabatic ionisation energy": 14.21}, "notes": ["No form of CO⁻ was found that holds its electron and lies less than 1 eV above CO, in ωB97X-D3(BJ) and without zero-point energy."]}], "thresholds": [{"bond dissociation energy at 0 K": "WCp(CO)2(NO) → WCp(CO)(NO) + CO", "eV": {"ωB97M-V": 2.51, "PBE0-D3(BJ)": 2.82, "r²SCAN-D4": 2.91, "B2GP-PLYP-D3(BJ)": 2.76}, "agreement": "They agree on its sign, and span 0.40 eV (16% of ωB97M-V's).", "of_which_eV": {"zero-point": -0.1, "spin–orbit": -0.02}}, {"dissociative ionisation": "e⁻ + WCp(CO)2(NO) → WCp(CO)(NO)⁺ + CO + 2 e⁻", "eV": {"ωB97M-V": 9.48, "PBE0-D3(BJ)": 9.87, "r²SCAN-D4": 10.02, "B2GP-PLYP-D3(BJ)": 10.57}, "agreement": "They agree on its sign, and span 1.09 eV (11% of ωB97M-V's).", "of_which_eV": {"zero-point": -0.1, "spin–orbit": -0.01}, "dissociation_energy_of_WCp(CO)2(NO)⁺_into_these_in_ωB97M-V_eV": 2.03}, {"dissociative ionisation": "e⁻ + WCp(CO)2(NO) → WCp(CO)(NO) + CO⁺ + 2 e⁻", "eV": {"ωB97M-V": 16.72, "PBE0-D3(BJ)": 16.79, "r²SCAN-D4": 16.75, "B2GP-PLYP-D3(BJ)": 16.79}, "agreement": "They agree on its sign, and span 0.07 eV (0% of ωB97M-V's).", "of_which_eV": {"zero-point": -0.1, "spin–orbit": -0.02}, "dissociation_energy_of_WCp(CO)2(NO)⁺_into_these_in_ωB97M-V_eV": 9.27}, {"dissociative attachment": "e⁻ + WCp(CO)2(NO) → WCp(CO)(NO)⁻ + CO", "eV": {"ωB97M-V": 0.88, "PBE0-D3(BJ)": 1.21, "r²SCAN-D4": 1.29, "B2GP-PLYP-D3(BJ)": 1.44}, "agreement": "They agree on its sign, and span 0.56 eV (64% of ωB97M-V's).", "of_which_eV": {"zero-point": -0.16, "spin–orbit": 0.03}, "dissociation_energy_of_WCp(CO)2(NO)⁻_into_these_in_ωB97M-V_eV": 1.62}, {"ion pair": "e⁻ + WCp(CO)2(NO) → WCp(CO)(NO)⁻ + CO⁺ + e⁻", "eV": {"ωB97M-V": 15.1, "PBE0-D3(BJ)": 15.19, "r²SCAN-D4": 15.12, "B2GP-PLYP-D3(BJ)": 15.47}, "agreement": "They agree on its sign, and span 0.37 eV (2% of ωB97M-V's).", "of_which_eV": {"zero-point": -0.15, "spin–orbit": 0.03}}]}, {"parts": [{"species": "WCp(CO)2", "name": "dicarbonyl(cyclopentadienyl)tungsten", "spins": {"WCp(CO)2": "quartet", "WCp(CO)2⁺": "singlet", "WCp(CO)2⁻": "triplet"}, "in_ωB97M-V_eV": {"adiabatic ionisation energy": 6.81, "adiabatic electron affinity": 1.47}}, {"species": "NO", "name": "nitric oxide", "spins": {"NO": "doublet", "NO⁺": "singlet", "NO⁻": "triplet"}, "in_ωB97M-V_eV": {"adiabatic ionisation energy": 9.35, "adiabatic electron affinity": 0.11}}], "thresholds": [{"bond dissociation energy at 0 K": "WCp(CO)2(NO) → WCp(CO)2 + NO", "eV": {"ωB97M-V": 3.75, "PBE0-D3(BJ)": 4.14, "r²SCAN-D4": 4.5, "B2GP-PLYP-D3(BJ)": 4.74}, "agreement": "They agree on its sign, and span 0.99 eV (26% of ωB97M-V's).", "of_which_eV": {"zero-point": -0.11, "spin–orbit": 0.06}}, {"dissociative ionisation": "e⁻ + WCp(CO)2(NO) → WCp(CO)2⁺ + NO + 2 e⁻", "eV": {"ωB97M-V": 10.55, "PBE0-D3(BJ)": 11.06, "r²SCAN-D4": 11.47, "B2GP-PLYP-D3(BJ)": 11.51}, "agreement": "They agree on its sign, and span 0.96 eV (9% of ωB97M-V's).", "of_which_eV": {"zero-point": -0.1, "spin–orbit": -0.06}, "dissociation_energy_of_WCp(CO)2(NO)⁺_into_these_in_ωB97M-V_eV": 3.1}, {"dissociative ionisation": "e⁻ + WCp(CO)2(NO) → WCp(CO)2 + NO⁺ + 2 e⁻", "eV": {"ωB97M-V": 13.09, "PBE0-D3(BJ)": 13.71, "r²SCAN-D4": 14.09, "B2GP-PLYP-D3(BJ)": 14.07}, "agreement": "They agree on its sign, and span 1.00 eV (8% of ωB97M-V's).", "of_which_eV": {"zero-point": -0.08, "spin–orbit": 0.06}, "dissociation_energy_of_WCp(CO)2(NO)⁺_into_these_in_ωB97M-V_eV": 5.64}, {"dissociative attachment": "e⁻ + WCp(CO)2(NO) → WCp(CO)2⁻ + NO", "eV": {"ωB97M-V": 2.28, "PBE0-D3(BJ)": 2.49, "r²SCAN-D4": 2.69, "B2GP-PLYP-D3(BJ)": 2.91}, "agreement": "They agree on its sign, and span 0.63 eV (28% of ωB97M-V's).", "of_which_eV": {"zero-point": -0.15, "spin–orbit": 0.05}, "dissociation_energy_of_WCp(CO)2(NO)⁻_into_these_in_ωB97M-V_eV": 3.02}, {"dissociative attachment": "e⁻ + WCp(CO)2(NO) → WCp(CO)2 + NO⁻", "eV": {"ωB97M-V": 3.64, "PBE0-D3(BJ)": 3.94, "r²SCAN-D4": 4.21, "B2GP-PLYP-D3(BJ)": 4.68}, "agreement": "They agree on its sign, and span 1.04 eV (29% of ωB97M-V's).", "of_which_eV": {"zero-point": -0.14, "spin–orbit": 0.06}, "dissociation_energy_of_WCp(CO)2(NO)⁻_into_these_in_ωB97M-V_eV": 4.37}, {"ion pair": "e⁻ + WCp(CO)2(NO) → WCp(CO)2⁺ + NO⁻ + e⁻", "eV": {"ωB97M-V": 10.44, "PBE0-D3(BJ)": 10.86, "r²SCAN-D4": 11.17, "B2GP-PLYP-D3(BJ)": 11.45}, "agreement": "They agree on its sign, and span 1.01 eV (10% of ωB97M-V's).", "of_which_eV": {"zero-point": -0.14, "spin–orbit": -0.06}}]}], "notes": ["In ωB97M-V the lowest dissociative ionisation here is e⁻ + WCp(CO)2(NO) → WCp(CO)(NO)⁺ + CO + 2 e⁻, at 9.48 eV. It's the lowest in the other methods too.", "In ωB97M-V the lowest dissociative attachment here is e⁻ + WCp(CO)2(NO) → WCp(CO)(NO)⁻ + CO, at 0.88 eV. It's the lowest in the other methods too."]}, "structures": [{"species": "WCp(CO)2(NO)", "spin": "singlet", "in_ωB97X-D3(BJ)": {"parts": [{"part": "W", "count": 1, "Hirshfeld_charge_e": 0.21}, {"part": "Cp", "count": 1, "distances_Å": {"W–C": [2.358, 2.359, 2.361, 2.369, 2.369]}, "Hirshfeld_charge_e": 0.09}, {"part": "CO", "count": 2, "distances_Å": {"W–C": 1.995}, "Hirshfeld_charge_e": -0.05}, {"part": "NO", "count": 1, "distances_Å": {"W–N": 1.807}, "Hirshfeld_charge_e": -0.19}], "angles_degrees": {"C–W–C": [89], "C–W–Cp": [122], "C–W–N": [91], "Cp–W–N": [131]}, "zero_point_energy_eV": 3.013, "atoms_Å": "W 0.000 0.000 0.000; C -0.434 2.090 1.029; C 0.519 1.400 1.839; C -0.104 0.226 2.345; C -1.447 0.185 1.856; C -1.642 1.340 1.036; H -0.265 3.027 0.499; H 1.542 1.718 2.035; H 0.357 -0.504 3.010; H -2.195 -0.569 2.094; H -2.565 1.613 0.525; C -1.264 -0.550 -1.442; O -2.019 -0.828 -2.262; C 0.595 -1.899 0.145; O 0.951 -2.984 0.271; N 1.292 0.354 -1.213; O 2.141 0.637 -1.966"}}, {"species": "WCp(CO)2(NO)⁺", "spin": "doublet", "⟨S²⟩_in_ωB97M-V": 0.79, "spins_relaxed": ["doublet", "quartet"], "starts_relaxed": {"by the learned potential": 34, "by DFT": 3}, "in_ωB97X-D3(BJ)": {"parts": [{"part": "W", "count": 1, "Hirshfeld_charge_e": 0.35, "Hirshfeld_spin": 0.75}, {"part": "Cp", "count": 1, "distances_Å": {"W–C": [2.32, 2.32, 2.343, 2.343, 2.366]}, "Hirshfeld_charge_e": 0.35, "Hirshfeld_spin": 0.09}, {"part": "CO", "count": 2, "distances_Å": {"W–C": 2.087}, "Hirshfeld_charge_e": 0.16, "Hirshfeld_spin": 0.17}, {"part": "NO", "count": 1, "distances_Å": {"W–N": 1.819}, "Hirshfeld_charge_e": -0.01, "Hirshfeld_spin": -0.18}], "angles_degrees": {"C–W–C": [96], "C–W–Cp": [122, 123], "C–W–N": [90], "Cp–W–N": [126]}, "zero_point_energy_eV": 3.004, "atoms_Å": "W 0.000 0.000 0.000; C -0.327 2.099 0.933; C 0.622 1.400 1.742; C -0.041 0.281 2.326; C -1.399 0.284 1.887; C -1.571 1.406 1.022; H -0.139 3.013 0.369; H 1.661 1.689 1.904; H 0.407 -0.440 3.012; H -2.172 -0.428 2.180; H -2.501 1.698 0.533; C -1.299 -0.426 -1.577; O -2.014 -0.625 -2.429; C 0.784 -1.925 0.184; O 1.230 -2.955 0.314; N 1.313 0.428 -1.184; O 2.158 0.785 -1.873"}}, {"species": "WCp(CO)2(NO)⁻", "spin": "doublet", "⟨S²⟩_in_ωB97M-V": 0.79, "spins_relaxed": ["doublet", "quartet"], "starts_relaxed": {"by the learned potential": 30, "by DFT": 3}, "in_ωB97X-D3(BJ)": {"parts": [{"part": "W", "count": 1, "Hirshfeld_charge_e": 0.16, "Hirshfeld_spin": -0.04}, {"part": "Cp", "count": 1, "distances_Å": {"W–C": [2.386, 2.386, 2.399, 2.425, 2.425]}, "Hirshfeld_charge_e": -0.22, "Hirshfeld_spin": 0.04}, {"part": "CO", "count": 2, "distances_Å": {"W–C": 1.942}, "Hirshfeld_charge_e": -0.28, "Hirshfeld_spin": 0.07}, {"part": "NO", "count": 1, "distances_Å": {"W–N": 1.884}, "Hirshfeld_charge_e": -0.39, "Hirshfeld_spin": 0.86}], "angles_degrees": {"C–W–C": [79], "C–W–Cp": [126], "C–W–N": [97], "Cp–W–N": [121]}, "zero_point_energy_eV": 2.931, "atoms_Å": "W 0.000 0.000 0.000; C -0.400 2.148 1.052; C 0.549 1.459 1.857; C -0.078 0.285 2.367; C -1.428 0.264 1.909; C -1.613 1.399 1.065; H -0.220 3.064 0.490; H 1.585 1.753 2.021; H 0.386 -0.454 3.021; H -2.174 -0.496 2.136; H -2.533 1.666 0.545; C -1.158 -0.687 -1.400; O -1.881 -1.126 -2.215; C 0.481 -1.882 -0.011; O 0.733 -3.029 -0.006; N 1.393 0.608 -1.112; O 2.226 0.740 -1.975"}}], "notes_on_the_results": {"doubts": ["ωB97M-V lies 0.62 eV outside the other functionals' range for e⁻ + WCp(CO)2(NO) → WCp(CO)2 + NO⁺ + 2 e⁻ (and over 0.3 eV for 6 more thresholds), so the main value is unsure. In smaller compounds of transition metals where it did so, CCSD(T) usually lay towards the others.", "In the reference determinant of B2GP-PLYP-D3(BJ), WCp(CO)2(NO)⁺ is a mixture of spins (⟨S²⟩ is 1.18, against 0.75 for a pure doublet), which makes B2GP-PLYP-D3(BJ) less sure.", "In the reference determinant of B2GP-PLYP-D3(BJ), WCp(CO)2(NO)⁻ is a mixture of spins (⟨S²⟩ is 1.00, against 0.75 for a pure doublet), which makes B2GP-PLYP-D3(BJ) less sure.", "In the reference determinant of B2GP-PLYP-D3(BJ), W(CO)2(NO) is a mixture of spins (⟨S²⟩ is 0.92, against 0.75 for a pure doublet), which makes B2GP-PLYP-D3(BJ) less sure.", "The methods disagree on the spin of W(CO)2(NO)⁻: the triplet is lower in B2GP-PLYP-D3(BJ), by up to 0.10 eV. The relaxed W(CO)2(NO)⁻ is taken as the singlet in every method.", "In ωB97M-V, W(CO)2(NO)⁻ is a mixture of spins (⟨S²⟩ is 0.35, against 0.00 for a pure singlet), and no energy is corrected for that.", "The triplet of WCp(CO)(NO) lies too close to its singlet to be sure of its spin.", "In the reference determinant of B2GP-PLYP-D3(BJ), WCp(CO)(NO)⁺ is a mixture of spins (⟨S²⟩ is 1.50, against 0.75 for a pure doublet), which makes B2GP-PLYP-D3(BJ) less sure.", "In the reference determinant of B2GP-PLYP-D3(BJ), WCp(CO)(NO)⁻ is a mixture of spins (⟨S²⟩ is 0.94, against 0.75 for a pure doublet), which makes B2GP-PLYP-D3(BJ) less sure.", "The methods disagree on the spin of WCp(CO)2: the doublet is lower in r²SCAN-D4 and B2GP-PLYP-D3(BJ), by up to 0.10 eV. The relaxed WCp(CO)2 is taken as the quartet in every method.", "The triplet of WCp(CO)2⁺ lies too close to its singlet to be sure of its spin.", "In the reference determinant of B2GP-PLYP-D3(BJ), WCp(CO)2⁺ is a mixture of spins (⟨S²⟩ is 0.60, against 0.00 for a pure singlet), which makes B2GP-PLYP-D3(BJ) less sure.", "The methods disagree on the spin of WCp(CO)2⁻: the singlet is lower in B2GP-PLYP-D3(BJ), by up to 0.20 eV. The relaxed WCp(CO)2⁻ is taken as the triplet in every method.", "In the reference determinant of B2GP-PLYP-D3(BJ), WCp(CO)2(NO)⁺ at the neutral's structure is a mixture of spins (⟨S²⟩ is 1.13, against 0.75 for a pure doublet), which makes B2GP-PLYP-D3(BJ) less sure."]}, "run_times": ["ωB97X-D3(BJ) relaxations of a neutral species, with its vibrations, and its single points in four functionals and with spin–orbit coupling, and its ions at that structure, its Hartree–Fock orbitals and its dipole in small fields, in PySCF, 3 runs (15 to 17 atoms): 1,504 to 2,070 s each on 16 vCPUs (AMD EPYC).", "search over the ions' shapes, conformers and spins, with the learned potential OrbMol-v2, 5 runs (7 to 17 atoms): 28 to 145 s each on 4 vCPUs (AMD EPYC).", "ωB97X-D3(BJ) relaxations of a cation, with its vibrations, and its single points in four functionals and with spin–orbit coupling, in PySCF, 3 runs (15 to 17 atoms): 1,753 to 2,386 s each on 16 vCPUs (Intel Xeon).", "ωB97X-D3(BJ) relaxations of an anion, with its vibrations, and its single points in four functionals and with spin–orbit coupling, in PySCF, 3 runs (15 to 17 atoms): 1,859 to 2,820 s each on 16 vCPUs (AMD EPYC, Intel Xeon).", "ωB97X-D3(BJ) relaxations of a neutral species, with its vibrations, and its single points in four functionals and with spin–orbit coupling, and its ions at that structure, its Hartree–Fock orbitals and its dipole in small fields, in PySCF (7 atoms): 1,480 s on 8 vCPUs (AMD EPYC).", "ωB97X-D3(BJ) relaxations of a cation, with its vibrations, and its single points in four functionals and with spin–orbit coupling, in PySCF (7 atoms): 1,068 s on 8 vCPUs (Intel Xeon).", "ωB97X-D3(BJ) relaxations of an anion, with its vibrations, and its single points in four functionals and with spin–orbit coupling, in PySCF (7 atoms): 2,370 s on 8 vCPUs (Intel Xeon).", "ωB97X-D3(BJ) relaxations of a neutral species, with its vibrations, and its single points in four functionals and with spin–orbit coupling, and its ions at that structure, its Hartree–Fock orbitals and its dipole in small fields, in PySCF, 3 runs (2 to 10 atoms): 21 to 519 s each on 4 vCPUs (AMD EPYC).", "ωB97X-D3(BJ) relaxations of a cation, with its vibrations, and its single points in four functionals and with spin–orbit coupling, in PySCF, 3 runs (2 to 10 atoms): 20 to 537 s each on 4 vCPUs (AMD EPYC).", "ωB97X-D3(BJ) relaxations of an anion, with its vibrations, and its single points in four functionals and with spin–orbit coupling, in PySCF, 2 runs (2 to 10 atoms): 55 to 441 s each on 4 vCPUs (AMD EPYC).", "ωB97X-D3(BJ) relaxations of an anion, in PySCF (2 atoms): 14 s on 4 vCPUs (AMD EPYC)."]}